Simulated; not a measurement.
{"formula": "Ca3SiO", "space_group": "Pnma", "property": "point defect", "of": {"defect": "Cl on O's site"}, "method": {"name": "r²SCAN supercell at one k-point, searched from several starting structures in PBEsol, relaxed in VASP, given its energies by single points in our DFT code, corrected for its size, and set against HSE06's band edges", "program": "VASP 6.6.1 for the supercells' structures, with our DFT code for their energies, our DFT code for the band edges and the permittivity, and pydefect 0.10.1 for the correction", "known_error": "Twenty donors' levels were 0.15 eV from measured ones on average, but the seven deeper than 0.1 eV were 0.4 off and the worst 1.4; formation energies were 0.5 eV off for Schottky and Frenkel pairs, nearly all in halides, and a like calculation of neutral oxygen vacancies was 0.8 eV off. All those tests but the oxygen vacancies' had VASP's energies for the supercells, and not our DFT code's. The cells weren't relaxed again in our DFT code, which would usually change the energies only slightly."}, "notes": ["Charges from +1 to −1 were calculated, in a supercell of 80 atoms whose images lie 13.3 Å apart. There, at one mean-value k-point, away from Γ, VASP relaxed nine defect structures with PBEsol, and then, with r²SCAN, the best at each charge that the defect held. A relaxation stops, often at its first step in the second functional, once it is predicted to gain under 4 meV more in the first or 8 meV in the second, and that gain is counted. One that runs out of steps may have up to 50 meV left. The size correction (after Kumagai and Oba) uses a static permittivity of 28 to 32 by axis, from our DFT code's perturbation theory with r²SCAN. That functional gives this crystal a direct gap of only 0.33 eV, so the permittivity is a rough one, from a coarse k-mesh that avoids the points of high symmetry.", "Cl₂ and O₂ are taken as no richer than at 1000 K and 1 bar, and all else is at 0 K.", "Only the nearest neighbours are listed, so longer bonds may be left out."], "caution": "Some of these results are doubtful; see the notes after them.", "structure": {"cell": {"a": 6.638, "b": 9.396, "c": 6.656}, "sites": [["Ca", "4c", -0.0016, 0.25, 0.035], ["Ca", "8d", 0.2366, 0.5177, 0.2634], ["Si", "4c", 0.0055, 0.25, 0.5009], ["O", "4a", 0, 0, 0]], "relaxed_in": "r²SCAN", "starting_structure": "a measured one from the Crystallography Open Database"}, "values": {"host_band_gap_eV": 0.61, "stable_charges": [1, 0], "further_charges_may_be_stable": true, "transition_levels": [{"charges": "+1/0", "above_valence_band_eV": 0.61, "below_conduction_band_eV": 0.0, "kind": "shallow donor"}], "formation_energy_with_fermi_level_at_valence_band_top_eV": {"+1": 1.56, "0": 2.17}, "formation_energy_with_fermi_level_in_mid_gap_eV": 1.87, "growth_for_these_energies": {"favours_the_defect": "most", "chemical_potentials_from_elements_at_0_K_eV": {"Cl": -4.13, "O": -6.57}, "in_equilibrium_with": ["elemental Ca", "solid Ca₂Si from the Materials Project", "solid Ca₄OCl₆ from the Materials Project"]}}, "ground_state": {"method": "r²SCAN", "program": "our DFT code", "energy_above_hull_meV_per_atom": 0, "magnetic_order": "none"}, "notes_on_the_results": {"notes": ["Aligned by the mean electrostatic potential, HSE06's valence-band top lies 0.17 eV below r²SCAN's, and its conduction-band bottom 0.11 eV above r²SCAN's, whose gap is 0.33 eV with the supercell's settings. Unless it is said below, a deep level stays put while those edges move, so its depth changes by that edge's shift.", "The formation energies and levels are from single points in our DFT code with r²SCAN, at the same k-point, on the structures that VASP relaxed: the perfect cell's and the defect's at a charge of +1. The elements' energies are our DFT code's too, as the chemical potentials are. The structures, the spins, the orbitals that decide which states count and the band masses are VASP's. So are r²SCAN's own gap and band edges above.", "The level (+1/0) is shallow: no deeper state of its electron was found by a search that began in PBEsol, and a hydrogen-like model with a calculated band mass of 0.18 free-electron masses binds it by under 0.01 eV.", "At a charge of +1, it has 6 Ca at 2.59 Å, where O had 6 Ca at 2.36 Å.", "At a charge of −1 the extra electrons spread widely from each of the search's usual starting structures that settled in PBEsol, whose conduction band lies too low. So three distorted starting structures were relaxed again at a k-point where that band lies 0.40 eV higher. None gave a settled structure with those electrons localised in the gap. A DX centre isn't ruled out.", "The remaining notes are on the crystal's structure and ground state.", "In r²SCAN, a gap as narrow as this crystal's is often half the real one, or less."]}, "run_times": {"this_property": ["Our DFT code, r²SCAN single point, 3 runs: from 11 s (20 atoms, 24 k-points) to 43 s (80 atoms, 1 k-point) on 4 vCPUs, summing to 88 s.", "Our DFT code, HSE06 single point (20 atoms, 32 k-points): 1.8 min on 16 vCPUs (AMD EPYC).", "Our DFT code, r²SCAN single point with band energies (20 atoms, 54 k-points, bands at 4 k-points): 20 s on 4 vCPUs (AMD EPYC).", "Our DFT code, r²SCAN DFPT permittivity and Born charges with their ground state (20 atoms, 24 k-points): 2.4 min on 16 vCPUs (AMD EPYC).", "Our DFT code, r²SCAN DFPT Γ-point phonons with their ground state (20 atoms, 24 k-points): 23 min on 16 vCPUs (AMD EPYC).", "pydefect, finite-size charge corrections, 8 runs: 2 to 3 s each on 4 vCPUs, summing to 17 s.", "Its runs, timed or not, include those on the perfect crystal, and any on an element, but not those behind its hull of competing phases."]}}